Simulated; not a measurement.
{"formula": "Sr6CoRu2O12", "space_group": "C2/m", "property": "effective masses", "method": {"name": "r²SCAN+U without spin–orbit coupling or phonons, as the bare bands' conductivity masses, averaged over each edge's carriers at 300 K", "program": "The DFT code and BoltzTraP2 26.3.1"}, "notes": ["A carrier's mass is the harmonic mean over directions.", "The distance to the next band is the least at one k-point, among the states within 0.1 eV of the edge.", "The moments are held in their order, which a real crystal may have lost at 300 K. Another order, even of nearly the same energy, can halve or double a heavy mass.", "Values are capped at 50 mₑ. A heavier mass is only rough, and the interpolation's noise can make it far too light.", "The calculated cell is nearly 6 copies of a smaller one. That folds the bands, so the next band can be the same one, brought from another wavevector.", "These masses can depend strongly on the U, and with the same U two codes differed by a quarter in one of our tests. Real carriers in such a crystal may hop as small polarons, which are left out.", "The remaining notes are on the crystal's structure and ground state.", "r²SCAN+U can choose the wrong magnetic order, or give one to a crystal that really has none."], "caution": "Some of these results are doubtful; see the notes after them.", "values": {"electron_mass_mₑ": 43, "electron_masses_by_direction_mₑ": {"along b": 17, "at 26° from [101]": "over 50", "at 22° from [10−1]": "over 50"}, "electron_density_of_states_mass_mₑ": 24, "effective_density_of_conduction_states_at_300_K_per_cm3": 2.9e+21, "distance_to_the_next_conduction_band_of_its_spin_eV": 0.0, "hole_mass_mₑ": 5.7, "hole_masses_by_direction_mₑ": {"along b": 2.3, "at 15° from the normal to the bc plane": 20, "at 15° from c": 33}, "hole_density_of_states_mass_mₑ": 9.3, "effective_density_of_valence_states_at_300_K_per_cm3": 7.1e+20, "distance_to_the_next_valence_band_of_its_spin_eV": 0.0}, "structure": {"cell": {"a": 16.597, "b": 5.543, "c": 6.872, "beta": 113.74}, "sites": [["Sr", "4i", 0.1128, 0, 0.7102], ["Sr", "4i", 0.208, 0, 0.2898], ["Sr", "4i", 0.4515, 0, 0.7124], ["Co", "2a", 0, 0, 0], ["Ru", "4i", 0.3337, 0, 0.0008], ["O", "4e", 0.25, 0.25, 0], ["O", "4i", 0.0559, 0, 0.3296], ["O", "4i", 0.2806, 0, 0.6825], ["O", "4i", 0.3858, 0, 0.3172], ["O", "8j", 0.0865, 0.2584, -0.0001]], "relaxed_in": "r²SCAN+U (U = 2.3 eV on Co)", "starting_structure": "a guess, made by putting other elements into another crystal's structure, and relaxing or resizing it with learned potentials"}, "ground_state": {"method": "r²SCAN+U", "program": "dft", "energy_above_hull_meV_per_atom": 0, "magnetic_order": "antiferromagnetic"}, "notes_on_the_results": {"notes": ["Electrons: 17.4 mₑ along b, 100 at 26° from [101] and 340 at 22° from [10−1], with a harmonic mean of 42.7. Their density-of-states mass, with all bands and valleys, is 23.8 mₑ. At the edge's own wavevector, the next band of its spin lies 0.02 eV higher. Among the states within 0.1 eV of the edge, that vertical distance falls to zero.", "The remaining notes are on the crystal's structure and ground state.", "The crystal has moments on Ru, which has no U, and in our tests on such compounds the gap in r²SCAN+U was typically a third of HSE06's.", "The ground state leaves out spin–orbit coupling, which is strong on Ru, and can change or remove the moments, and with them the order and any gap."], "on_the_method": {"known_error": "We have no test on magnets or on bands as narrow as its electrons' and holes', whose masses depend strongly on the functional and the U, and whose real carriers often hop as small polarons."}}, "run_times": {"this_property": ["r²SCAN+U single point with band energies, 8 runs (42 atoms, 80 k-points, spin-polarised): from 35 s (bands at 1 k-point) to 3.0 min (bands at 226 k-points) on 16 vCPUs (AMD EPYC), summing to 16 min.", "BoltzTraP2, band interpolation and Boltzmann transport (42 atoms, 22 bands, 456 irreducible k-points): 10 s on 4 vCPUs (Intel Xeon).", "Together these used 4.3 vCPU-hours."]}}